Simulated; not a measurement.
{"formula": "Ti2TeSe", "space_group": "P2_1/c", "property": "magnetic ground state among collinear orders", "method": {"name": "r²SCAN", "program": "dft", "known_error": "On metals with no moment on V to Ni or in an f shell in our tests, it told rightly whether a magnet has a net moment or is an antiferromagnet in 4 of 7, gave moments to 7 of 18 that have no magnetic order, and made weak magnets' moments several times too large. Its competing phases and elements may have used any of our builds. Put on one zero, their energies agreed within 0.13 meV per atom in nine of ten, but about one magnetic run in fifty ended in another state."}, "notes": ["The moments are spins alone, and a site's is that within a sphere whose radius is about 0.4 of its atom's shortest bond.", "A label such as Ti1 counts that element's sites, in the structure's order.", "The values with spin–orbit coupling rest on a further run, with no atom moved and the spins started along c. All the others leave it out.", "Without a U, r²SCAN can turn an insulating sulfide or selenide with moments into a metal, as r²SCAN did GaV₄S₈ in our tests, though most such metals had no gap in HSE06 either.", "r²SCAN can give a metal moments that are too large, or that the real one lacks, and can choose the wrong order."], "caution": "Some of these results are doubtful; see the notes after them.", "structure": {"cell": {"a": 7.49, "b": 6.575, "c": 6.57, "beta": 90.38}, "sites": [["Ti", "4e", 0.0997, 0.1924, 0.5007], ["Ti", "4e", 0.3405, 0.7066, 0.0105], ["Te", "4e", 0.3735, 0.0916, 0.222], ["Se", "4e", 0.118, 0.577, 0.2845]], "relaxed_in": "r²SCAN", "starting_structure": "a calculated one from the Alexandria database"}, "values": {"magnetic_order": "antiferromagnetic", "kind_of_order_is_decided_in_this_method": true, "net_moment_μB_per_formula_unit": 0.0, "site_moments_μB": {"Ti1": [0.78, -0.78], "Ti2": [1.01, -1.01]}, "with_spin_orbit": {"sizes_of_spin_moments_μB": {"Ti": {"from": 0.78, "to": 1.0}}}, "without_it_on_the_same_k_points": {"sizes_of_spin_moments_μB": {"Ti": {"from": 0.78, "to": 1.0}}}, "list_of_orders": [{"order": "spins opposed in none of the Ti1–Ti1 pairs at 2.91 Å, all of the Ti1–Ti2 pairs at 3.14 Å, all at 3.22 Å, half of the Ti2–Ti2 pairs at 3.36 Å, half of the Ti1–Ti1 pairs at 4.90 Å, half of the Ti1–Ti2 pairs at 4.95 Å and half of the Ti2–Ti2 pairs at 5.38 Å", "energy_meV_per_magnetic_atom": -7.1}, {"order": "spins opposed in none of the Ti1–Ti1 pairs at 2.91 Å, all of the Ti1–Ti2 pairs at 3.14 Å, all at 3.22 Å, all of the Ti2–Ti2 pairs at 3.36 Å, all of the Ti1–Ti1 pairs at 4.90 Å, none of the Ti1–Ti2 pairs at 4.95 Å and all of the Ti2–Ti2 pairs at 5.38 Å", "energy_meV_per_magnetic_atom": -5.9}, {"order": "the ground state's order (spins opposed in all of the Ti1–Ti1 pairs at 2.91 Å, all of the Ti1–Ti2 pairs at 3.14 Å, none at 3.22 Å, all of the Ti2–Ti2 pairs at 3.36 Å, none of the Ti1–Ti1 pairs at 4.90 Å, none of the Ti1–Ti2 pairs at 4.95 Å and all of the Ti2–Ti2 pairs at 5.38 Å)", "energy_meV_per_magnetic_atom": -4.0}, {"order": "spins opposed in none of the Ti1–Ti1 pairs at 2.91 Å, all of the Ti1–Ti2 pairs at 3.14 Å, all at 3.22 Å, none of the Ti2–Ti2 pairs at 3.36 Å, none of the Ti1–Ti1 pairs at 4.90 Å, all of the Ti1–Ti2 pairs at 4.95 Å and none of the Ti2–Ti2 pairs at 5.38 Å", "energy_meV_per_magnetic_atom": 0}]}, "ground_state": {"method": "r²SCAN", "program": "dft", "energy_above_hull_meV_per_atom": 38}, "notes_on_the_results": {"notes": ["By their coarse meshes of k-points, the list's energies can be several meV off.", "Spins are opposed in all of the Ti1–Ti1 pairs at 2.94 Å and in all of the Ti1–Ti2 pairs at 3.18 Å. The pairs that Se bridges at over 140° are Ti–Se–Ti at 4.96 Å (144°), all parallel.", "This is the lowest state found from 53 collinear starts. The list's distances and energies, per Ti, are from rougher runs with fewer k-points, on the structure relaxed from parallel spins. With the two compared states relaxed and with the full k-points, this state lies 8.4 meV per Ti below the state that parallel spins led to. The order that is lowest in the list ends 0.8 meV per Ti above this one. Some spins of a parallel start turned over by themselves, so there is no relaxed parallel state to compare with. The list leaves out further states, from +4.5 up."]}}